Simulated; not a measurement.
{"formula": "HfRhAu2", "space_group": "Cmcm", "property": "plasma frequency and Fermi velocity", "method": {"name": "r²SCAN", "program": "The DFT code and BoltzTraP2 26.3.1", "known_error": "In our tests on 28 metals, its plasma frequencies missed the measured ones by 13% in the median and were mostly too high, most of all in the magnets Fe and FeSn, at 1.7 and 2.6 times the measured."}, "notes": ["BoltzTraP2 interpolated the bands from 620 irreducible k-points. The sums over the Fermi surface are at 300 K, without spin–orbit coupling. The plasma frequency is Drude's, unscreened. All electrons are taken to have one mean free path λ, which isn't calculated. Correlations that make electrons heavier are left out."], "caution": "The crystal's structure or ground state is in some doubt; see the notes after the results.", "structure": {"cell": {"a": 5.604, "b": 10.042, "c": 4.789}, "sites": [["Hf", "4c", 0, 0.1792, 0.25], ["Rh", "4c", 0, 0.6734, 0.25], ["Au", "8g", 0.25, 0.9227, 0.25]], "relaxed_in": "r²SCAN", "starting_structure": "a calculated one from the Alexandria database"}, "values": {"plasma_frequency_eV": 3.59, "rms_fermi_velocity_1e5_m_per_s": 4.51, "resistivity_times_mean_free_path_1e-16_ohm_m2": 19.2, "lowest_plasma_frequency_eV": 3.22, "highest_plasma_frequency_eV": 4.14, "resistivity_times_mean_free_path_along_best_axis_1e-16_ohm_m2": 15.1, "resistivity_times_mean_free_path_along_worst_axis_1e-16_ohm_m2": 22.3}, "ground_state": {"method": "r²SCAN", "program": "dft", "energy_above_hull_meV_per_atom": 27, "magnetic_order": "none"}, "notes_on_the_results": {"notes": ["The plasma frequency is 4.14 eV along c, 3.35 along a and 3.22 along b, with a root mean square of 3.59. On their own k-mesh, these sums have 0.41 states per eV and atom at the Fermi level.", "The resistivity times λ is 15.1 × 10⁻¹⁶ Ω m² along c, 22.0 along b and 22.3 along a, with a harmonic mean of 19.2.", "The remaining notes are on the crystal's structure and ground state.", "The crystal lies 27 meV per atom above another structure of this formula, one from Alexandria in space group P4/nmm."]}, "run_times": {"this_property": ["r²SCAN single point with band energies (8 atoms, 336 k-points, bands at 92 k-points): 30 s on 4 vCPUs (Intel Xeon).", "r²SCAN single point with band energies, 4 runs (8 atoms, 336 k-points): from 10 s to 25 s (both of those: bands at 320 k-points) on 16 vCPUs, summing to 75 s.", "BoltzTraP2, band interpolation and Boltzmann transport, 3 runs (8 atoms): from 5 s (5 bands, 92 irreducible k-points) to 5 s (6 bands, 620 irreducible k-points) on 4 vCPUs (Intel Xeon), summing to 15 s.", "Together these used 23 vCPU-minutes."]}}